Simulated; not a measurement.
{"formula": "Ca2Pt4CuGa3", "space_group": "P-4m2", "property": "relaxed structure and formation energy", "method": {"name": "r²SCAN", "program": "our DFT code", "known_error": "On alloys and other crystals with few anions or none in our tests, it missed measured formation enthalpies by 0.05 eV per atom and volumes by 1.5% on average. Its competing phases and elements may have used any of our builds. Put on one zero, their energies agreed within 0.13 meV per atom in nine of ten, but about one magnetic run in fifty ended in another state."}, "notes": ["A learned potential took the relaxation's first steps, and DFT finished it. No distortion of lower symmetry was looked for, except any that an order of spins or orbitals brings, so the crystal may be unstable against one.", "The values with spin–orbit coupling rest on a further run, with no atom moved. All the others leave it out. In our tests on six compounds, our DFT code and VASP differed by 0.01 eV per atom on average in the coupling's effect on the formation energy.", "The hull is built from a list of measured and predicted phases of these elements, in the same method. Most of those were relaxed by a learned potential and then loosely by DFT, which in a few left the potential's cell as it was.", "In our tests the cohesive energies of 22 transition metals missed by 0.4 eV per atom on average, and a compound carries its elements' errors in proportion.", "The states at the Fermi level are averaged over about 0.1 eV.", "A label such as Pt1 counts that element's sites, in the structure's order.", "The formation energy is relative to fcc Ca, fcc Pt, fcc Cu and α-Ga.", "Our list of phases has no other structure of this formula, so none was compared."], "structure": {"cell": {"a": 4.099, "c": 10.839}, "sites": [["Ca", "2g", 0, 0.5, 0.2574], ["Pt", "1a", 0, 0, 0], ["Pt", "1b", 0.5, 0.5, 0], ["Pt", "2g", 0, 0.5, 0.639], ["Cu", "1c", 0.5, 0.5, 0.5], ["Ga", "1d", 0, 0, 0.5], ["Ga", "2g", 0, 0.5, 0.8654]], "relaxed_in": "r²SCAN", "before_relaxation": {"source": "a calculated one from the Alexandria database", "space_group": "P-4m2", "cell": {"a": 4.143, "c": 10.94}, "sites": [["Ca", "2g", 0, 0.5, 0.2584], ["Pt", "1a", 0, 0, 0], ["Pt", "1b", 0.5, 0.5, 0], ["Pt", "2g", 0, 0.5, 0.6394], ["Cu", "1c", 0.5, 0.5, 0.5], ["Ga", "1d", 0, 0, 0.5], ["Ga", "2g", 0, 0.5, 0.8654]]}}, "values": {"formation_energy_eV_per_atom": -0.866, "energy_above_hull_meV_per_atom": 15, "cohesive_energy_eV_per_atom": 4.8, "band_gap_eV": 0.0, "states_at_fermi_level_per_eV_per_atom": 0.35, "unenhanced_sommerfeld_coefficient_mJ_per_K2_per_mol_of_atoms": 0.84, "density_g_per_cm3": 10.33, "volume_Å3_per_atom": 18.21, "magnetic_order": "none", "formation_energy_with_spin_orbit_eV_per_atom": -0.84, "band_gap_with_spin_orbit_eV": 0.0, "states_at_fermi_level_with_spin_orbit_per_eV_per_atom": 0.38, "dimensions_of_bonding": 3, "is_polar": false, "nearest_neighbours_Å": {"Pt–Ga": 2.45, "Pt–Cu": 2.54, "Ca–Pt": 3.11}, "neighbours": {"Ca": "8 Pt (4 at 3.11 and 4 at 3.46 Å), 6 Ga (4 at 3.19 and 2 at 3.33 Å) and 2 Cu at 3.33 Å", "Pt1 and Pt2": "4 Ga at 2.52 Å, 4 Pt at 2.90 Å and 4 Ca at 3.46 Å [distorted cuboctahedron]", "Pt3": "3 Ga (1 at 2.45 and 2 at 2.54 Å), 2 Cu at 2.54 Å and 4 Ca at 3.11 Å", "Cu": "4 Pt at 2.54 Å, 4 Ga at 2.90 Å and 4 Ca at 3.33 Å [distorted cuboctahedron]", "Ga1": "4 Pt at 2.54 Å, 4 Cu at 2.90 Å and 4 Ca at 3.33 Å [distorted cuboctahedron]", "Ga2": "5 Pt (1 at 2.45 and 4 at 2.52 Å) and 4 Ca at 3.19 Å"}, "lowest_mixture_of_other_formulas": [{"formula": "CaPt2Ga2", "space_group": "P4/nmm", "share_of_atoms": 0.5, "formation_energy_eV_per_atom": -0.955, "structure_is_from": "OQMD"}, {"formula": "CaPt2Ga", "space_group": "R-3m", "share_of_atoms": 0.4, "formation_energy_eV_per_atom": -1.009, "structure_is_by_analogy": true}, {"formula": "Cu", "share_of_atoms": 0.1}], "energy_above_that_mixture_meV_per_atom": 15}, "notes_on_the_results": {"notes": ["No lower state came from starting with parallel spins."]}, "run_times": {"relaxation_and_ground_state": ["The learned potential PET-MAD, first guess at the structure, which DFT may not use (10 atoms): 17 s on 4 vCPUs (AMD EPYC).", "Our DFT code, r²SCAN single point, 5 runs (10 atoms): from 15 s (196 k-points, light settings) to 24 s (486 k-points) on 4 vCPUs (AMD EPYC), summing to 99 s.", "Our DFT code, r²SCAN relaxation (10 atoms, 196 k-points, 5 steps): 34 s on 4 vCPUs (AMD EPYC).", "Our DFT code, r²SCAN relaxation (10 atoms, 486 k-points, 4 steps): 16 s on 16 vCPUs (AMD EPYC).", "Our DFT code, r²SCAN single point with band energies (10 atoms, 256 k-points, bands at 126 k-points): 15 s on 16 vCPUs (AMD EPYC).", "Our DFT code, r²SCAN single point with density of states (10 atoms, 147 k-points, 1,176-point k-mesh for the density of states): 33 s on 4 vCPUs (AMD EPYC).", "Our DFT code, r²SCAN+SOC single point with density of states (10 atoms, 147 k-points, 1,176-point k-mesh for the density of states): 44 s on 16 vCPUs (AMD EPYC).", "Together these used 32 vCPU-minutes."]}}